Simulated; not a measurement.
{"formula": "Ba4PdCu3", "space_group": "Pmm2", "property": "electric field gradients and quadrupole couplings", "method": {"name": "r²SCAN", "program": "our DFT code", "known_error": "In our tests on 74 crystals, 83 quadrupole couplings of various elements lay typically 10% from the measured ones, and within 25% four times in five, though small ones can be far off."}, "notes": ["The gradients are for atoms at rest. Vzz is the tensor's principal value of largest size. A coupling is the size of eQVzz/h, for the isotope's tabulated quadrupole moment Q (Stone, IAEA, INDC(NDS)-0833, 2021). A site's number counts its element's sites in the structure's order.", "The gradient at Pd is what is left of large parts that cancel. In our repeats of gradients over 0.3 × 10²¹ V/m² that passed our other checks, our DFT code's and VASP's sizes differed by over a quarter at 3 of 36 sites of Pd and 12 of 55 of Pt."], "caution": "Some of these results are doubtful; see the notes after them.", "structure": {"cell": {"a": 4.536, "b": 4.545, "c": 12.572}, "sites": [["Ba", "1a", 0, 0, 0], ["Ba", "1b", 0, 0.5, 0.2768], ["Ba", "1c", 0.5, 0, 0.5144], ["Ba", "1d", 0.5, 0.5, 0.7788], ["Pd", "1a", 0, 0, 0.7009], ["Cu", "1b", 0, 0.5, 0.5923], ["Cu", "1c", 0.5, 0, 0.1824], ["Cu", "1d", 0.5, 0.5, 0.0929]], "relaxed_in": "r²SCAN", "starting_structure": "a calculated one from the Alexandria database"}, "values": {"sites": {"Ba1": {"Vzz_1e21_V_per_m2": -2.61, "asymmetry": 0.27, "isotope": "137Ba", "quadrupole_coupling_size_MHz": 14.9, "highest_NQR_line_MHz": 7.54}, "Ba2": {"Vzz_1e21_V_per_m2": -3.42, "asymmetry": 0.5, "isotope": "137Ba", "quadrupole_coupling_size_MHz": 19.5, "highest_NQR_line_MHz": 10.1}, "Ba3": {"Vzz_1e21_V_per_m2": -5.62, "asymmetry": 0.96, "isotope": "137Ba", "quadrupole_coupling_size_MHz": 32.1, "highest_NQR_line_MHz": 18.3}, "Ba4": {"Vzz_1e21_V_per_m2": 6.46, "asymmetry": 0.88, "isotope": "137Ba", "quadrupole_coupling_size_MHz": 36.8, "highest_NQR_line_MHz": 20.7}, "Pd": {"Vzz_1e21_V_per_m2": 6.89, "asymmetry": 0.61, "isotope": "105Pd", "quadrupole_coupling_size_MHz": 110, "highest_NQR_line_MHz": 31.1}, "Cu1": {"Vzz_1e21_V_per_m2": 4.98, "asymmetry": 0.58, "Vzz_axis": "along a", "isotope": "63Cu", "quadrupole_coupling_size_MHz": 26.5, "highest_NQR_line_MHz": 14.0}, "Cu2": {"Vzz_1e21_V_per_m2": 3.93, "asymmetry": 0.9, "Vzz_axis": "along a", "isotope": "63Cu", "quadrupole_coupling_size_MHz": 20.9, "highest_NQR_line_MHz": 11.8}, "Cu3": {"Vzz_1e21_V_per_m2": -3.73, "asymmetry": 0.93, "Vzz_axis": "along b", "isotope": "63Cu", "quadrupole_coupling_size_MHz": 19.8, "highest_NQR_line_MHz": 11.3}}}, "ground_state": {"method": "r²SCAN", "program": "our DFT code", "energy_above_hull_meV_per_atom": 54, "magnetic_order": "none"}, "notes_on_the_results": {"notes": ["By Löwdin's projections, Cu1's d orbitals hold 9.79 electrons, and dxy + dx²−y² − (dxz + dyz)/2 − dz² is +0.01, with z along the axis of Vzz; Cu2's d orbitals hold 9.79 electrons, and dxy + dx²−y² − (dxz + dyz)/2 − dz² is 0.00, with z along the axis of Vzz; Cu3's d orbitals hold 9.79 electrons, and dxy + dx²−y² − (dxz + dyz)/2 − dz² is +0.01, with z along the axis of Vzz. These counts move charge from anions to cations, so they compare only between sites with like neighbours, and to about 0.03 electron. A positive imbalance makes Vzz more positive, but uneven p orbitals, which aren't counted, often outweigh it.", "At Ba1, Ba2, Ba3, Ba4 and Pd, a coarser mesh of k-points may change the gradient by up to a quarter, or by 0.04 × 10²¹ V/m² where it is small.", "Where the asymmetry is near 1, Vzz's sign and axis say little."]}, "run_times": {"this_property": ["Our DFT code, r²SCAN single point with electric field gradients, 2 runs (8 atoms): 30 s (726 k-points) and 49 s (1,540 k-points) on 16 vCPUs (AMD EPYC).", "Our DFT code, r²SCAN single point (8 atoms, 336 k-points): 83 s on 4 vCPUs (AMD EPYC).", "Together these used 27 vCPU-minutes."]}}